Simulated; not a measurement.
{"series": "on α-cristobalite SiO₂(101) with 4.9 single silanols per nm²: first SiH₂L₂ binds at O–H and loses L as HL; and in this step the radical OH replaces the grafted group's L, which leaves as a radical", "what_changes": "the ligand L", "about": "These values are gathered from the members' own records, and the series may have further members that aren't given here. A pair of members is compared in the methods that have both. The methods disagree on it if two put it in opposite orders, each by more than any stated margin, and it's otherwise too close to tell if one is within that margin. Signs are counted likewise. A percentage is null where the mean size is within the margin. Agreement between methods doesn't show that they're right.", "quantities": [{"quantity": "the largest rise on the whole way from the reactants to the products, any desorption included, in eV", "methods_and_checks": ["Plane-wave PAW DFT on slabs in the DFT code, with no zero-point terms. A learned potential proposed the structures, r²SCAN+rVV10 converged them, and any other method is a single point on those. This sort of step hasn't been checked against measurements. Where 17 of our saddles' energies from the gas were set against experiments, mostly for small molecules on silicon and metals, r²SCAN+rVV10 was off by 0.38 eV on average (70% of their mean size), and too low in 16. On the same structures the error was 0.30 eV (55%) in rev-vdW-DF2, 0.28 eV (51%) in RPBE. RPBE has no dispersion term, so can put a state that dispersion binds, as it does a large adsorbed molecule, far too high. The methods' agreement is therefore also counted without it. A value “on a cluster” is a hybrid's on the slab, corrected to the named method on a cluster that is cut from it, and so isn't independent of that hybrid's."], "members": [{"member": "I", "note": "No saddle was found. Its own record lists a doubt.", "r²SCAN+rVV10": 0.24, "CCSD(T) on a cluster": 0.17, "HSE06-D3(BJ)": 0.26, "rev-vdW-DF2": 0.23, "RPBE": 0.0, "ωB97M-V on a cluster": 0.24}, {"member": "NEt₂", "note": "No saddle was found. Its radical was aimed by rule.", "r²SCAN+rVV10": 0.78, "CCSD(T) on a cluster": 0.76, "HSE06-D3(BJ)": 0.79, "rev-vdW-DF2": 0.77, "RPBE": 0.0, "ωB97M-V": 0.74}, {"member": "NHtBu", "note": "No saddle was found. Its radical was aimed by rule.", "r²SCAN+rVV10": 0.91, "CCSD(T) on a cluster": 0.85, "HSE06-D3(BJ)": 0.91, "rev-vdW-DF2": 0.89, "RPBE": 0.21, "ωB97M-V": 0.87}], "agreement": {"margin": 0.03, "all methods but CCSD(T) on a cluster and RPBE and ωB97M-V on a cluster": {"on_each_member's_sign": {"agree": 3, "disagree": 0}, "on_each_pair's_order": {"agree": 3, "disagree": 0}}, "all methods": {"on_each_member's_sign": {"agree": 1, "disagree": 0, "too_close_to_tell": 2}, "on_each_pair's_order": {"agree": 2, "disagree": 0, "too_close_to_tell": 1}}, "HSE06-D3(BJ) against r²SCAN+rVV10": {"on_each_member's_sign": {"agree": 3, "disagree": 0}, "on_each_pair's_order": {"agree": 3, "disagree": 0}, "mean_difference": 0.01, "mean_absolute_difference_as_percent_of_the_mean_size": 1.6, "mean_absolute_difference_in_changes_between_members_as_percent_of_their_mean_size": 3.0}, "rev-vdW-DF2 against r²SCAN+rVV10": {"on_each_member's_sign": {"agree": 3, "disagree": 0}, "on_each_pair's_order": {"agree": 3, "disagree": 0}, "mean_difference": -0.0133, "mean_absolute_difference_as_percent_of_the_mean_size": 2.1, "mean_absolute_difference_in_changes_between_members_as_percent_of_their_mean_size": 1.5}, "ωB97M-V against r²SCAN+rVV10": {"on_each_member's_sign": {"agree": 2, "disagree": 0}, "on_each_pair's_order": {"agree": 1, "disagree": 0}, "mean_difference": -0.04, "mean_absolute_difference_as_percent_of_the_mean_size": 4.7, "mean_absolute_difference_in_changes_between_members_as_percent_of_their_mean_size": 0.0}, "CCSD(T) on a cluster against r²SCAN+rVV10": {"on_each_member's_sign": {"agree": 3, "disagree": 0}, "on_each_pair's_order": {"agree": 3, "disagree": 0}, "mean_difference": -0.05, "mean_absolute_difference_as_percent_of_the_mean_size": 7.8, "mean_absolute_difference_in_changes_between_members_as_percent_of_their_mean_size": 7.5}, "RPBE against r²SCAN+rVV10": {"on_each_member's_sign": {"agree": 1, "disagree": 0, "too_close_to_tell": 2}, "on_each_pair's_order": {"agree": 2, "disagree": 0, "too_close_to_tell": 1}, "mean_difference": -0.573, "mean_absolute_difference_as_percent_of_the_mean_size": 89.1, "mean_absolute_difference_in_changes_between_members_as_percent_of_their_mean_size": 80.6}}}, {"quantity": "the reaction energy, in eV", "methods_and_checks": ["Plane-wave PAW DFT on slabs in the DFT code, with no zero-point terms. A learned potential proposed the structures, r²SCAN+rVV10 converged them, and any other method is a single point on those. This sort of step hasn't been checked against measurements. Where 17 of our saddles' energies from the gas were set against experiments, mostly for small molecules on silicon and metals, r²SCAN+rVV10 was off by 0.38 eV on average (70% of their mean size), and too low in 16. On the same structures the error was 0.30 eV (55%) in rev-vdW-DF2, 0.28 eV (51%) in RPBE. RPBE has no dispersion term, so can put a state that dispersion binds, as it does a large adsorbed molecule, far too high. The methods' agreement is therefore also counted without it. A value “on a cluster” is a hybrid's on the slab, corrected to the named method on a cluster that is cut from it, and so isn't independent of that hybrid's."], "members": [{"member": "I", "note": "Its own record lists a doubt.", "r²SCAN+rVV10": -2.3, "HSE06-D3(BJ)": -2.19, "rev-vdW-DF2": -2.41, "RPBE": -2.23}, {"member": "NEt₂", "note": "Its radical was aimed by rule.", "r²SCAN+rVV10": -1.62, "HSE06-D3(BJ)": -1.51, "rev-vdW-DF2": -1.62, "RPBE": -2.08, "ωB97M-V": -1.5}, {"member": "NHtBu", "note": "Its radical was aimed by rule.", "r²SCAN+rVV10": -1.15, "HSE06-D3(BJ)": -1.02, "rev-vdW-DF2": -1.17, "RPBE": -1.54, "ωB97M-V": -1.04}], "agreement": {"margin": 0.03, "all methods but RPBE": {"on_each_member's_sign": {"agree": 3, "disagree": 0}, "on_each_pair's_order": {"agree": 3, "disagree": 0}}, "all methods": {"on_each_member's_sign": {"agree": 3, "disagree": 0}, "on_each_pair's_order": {"agree": 3, "disagree": 0}}, "HSE06-D3(BJ) against r²SCAN+rVV10": {"on_each_member's_sign": {"agree": 3, "disagree": 0}, "on_each_pair's_order": {"agree": 3, "disagree": 0}, "mean_difference": 0.117, "mean_absolute_difference_as_percent_of_the_mean_size": 6.9, "mean_absolute_difference_in_changes_between_members_as_percent_of_their_mean_size": 1.7}, "rev-vdW-DF2 against r²SCAN+rVV10": {"on_each_member's_sign": {"agree": 3, "disagree": 0}, "on_each_pair's_order": {"agree": 3, "disagree": 0}, "mean_difference": -0.0433, "mean_absolute_difference_as_percent_of_the_mean_size": 2.6, "mean_absolute_difference_in_changes_between_members_as_percent_of_their_mean_size": 9.6}, "ωB97M-V against r²SCAN+rVV10": {"on_each_member's_sign": {"agree": 2, "disagree": 0}, "on_each_pair's_order": {"agree": 1, "disagree": 0}, "mean_difference": 0.115, "mean_absolute_difference_as_percent_of_the_mean_size": 8.3, "mean_absolute_difference_in_changes_between_members_as_percent_of_their_mean_size": 2.1}, "RPBE against r²SCAN+rVV10": {"on_each_member's_sign": {"agree": 3, "disagree": 0}, "on_each_pair's_order": {"agree": 3, "disagree": 0}, "mean_difference": -0.26, "mean_absolute_difference_as_percent_of_the_mean_size": 18.1, "mean_absolute_difference_in_changes_between_members_as_percent_of_their_mean_size": 46.1}}}]}